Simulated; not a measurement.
{"formula": "KPuO4", "space_group": "C2/c", "property": "orbital make-up of the electronic states", "method": {"name": "r²SCAN+U (U = 1 eV on Pu), with Löwdin's projections of the states", "program": "dft", "known_error": "We haven't tested it with a U on an f shell, and without a U another choice of orbitals often changes a share by 10 to 60% of itself, and typically moves a centre by 0.1 eV, or by 0.3 for an early metal's d and 0.7 for a metal's p."}, "notes": ["The DFT code projects the states on free atoms' orbitals, made orthogonal by Löwdin's method, and our own script averages over energy, so counts and shares are approximate.", "A shell's centre is the mean energy of the middle 80% of its filled states, over all its element's atoms, and its marks are the means around their 10% and 90% points. Its count includes its share of the bonds, so a formally empty shell has one too.", "What a shell has below the lowest energy that is counted, as in the 2s bands of N, O and F, is left out, so its count can be short.", "Energies are from the valence-band top, and states are counted down to −12 eV, or −17 for K 3p. A shell may have gaps between its marks, so its centre is a mean and needn't be a level. Weight in a distant band can pull a mark far out, and the centre too.", "The U lowers the filled states of the shell that it acts on and raises the empty ones, so these figures depend on its size.", "In reality the 5f states of Pu are much changed by spin–orbit coupling and by correlation, which are left out, so their figures are only a rough guide.", "The shares of the highest filled and the lowest empty state are means over any states that are degenerate with them. Those within 0.3 eV can differ, since a flatter band nearby can outweigh that state.", "The rest of the states lies in shells that aren't named, such as most elements' outer s, or in no orbital, as between the atoms. Most metals' empty p shells aren't projected on, so their neighbours' counts and shares take in part of that weight.", "The d shell of Pu is wide enough to take in part of the neighbours' states, so its weight in the filled states can be too high.", "The remaining notes are on the crystal's structure and ground state.", "With spin–orbit coupling a gap in r²SCAN+U is usually too narrow, so it needn't be nearer the real one than the gap without.", "r²SCAN+U can choose the wrong magnetic order, or give one to a crystal that really has none."], "caution": "The crystal's structure or ground state is in some doubt; see the notes after the results.", "structure": {"cell": {"a": 12.386, "b": 5.398, "c": 5.968, "beta": 106.25}, "sites": [["K", "4e", 0, 0.2037, 0.25], ["Pu", "4c", 0.25, 0.25, 0], ["O", "8f", 0.1121, 0.385, 0.9296], ["O", "8f", 0.1926, -0.0149, 0.1595]], "relaxed_in": "r²SCAN+U (U = 1 eV on Pu)", "starting_structure": "a calculated one from the Alexandria database"}, "values": {"filled_shells": {"K 3p": {"electrons_per_atom": 6.0, "centre_eV": -11.3, "lower_mark_eV": -11.5, "upper_mark_eV": -11.1}, "Pu 6d": {"electrons_per_atom": 1.6, "centre_eV": -3.22, "lower_mark_eV": -3.9, "upper_mark_eV": -1.9}, "Pu 5f": {"electrons_per_atom": 4.8, "centre_eV": -1.68, "lower_mark_eV": -3.1, "upper_mark_eV": -0.4}, "O 2p": {"electrons_per_atom": 4.4, "centre_eV": -2.16, "lower_mark_eV": -3.7, "upper_mark_eV": -0.3}}, "shares_within_0.3_eV_of_the_valence_band_top_percent": {"O 2p": 74, "Pu 5f": 19, "the rest": 7}, "shares_within_0.3_eV_of_the_conduction_band_bottom_percent": {"Pu 5f": 84, "O 2p": 13, "Pu 6d": 1, "the rest": 3}, "shares_of_the_highest_filled_state_percent": {"O 2p": 73, "Pu 5f": 19, "the rest": 8}, "shares_of_the_lowest_empty_state_percent": {"Pu 5f": 84, "O 2p": 13, "the rest": 3}}, "ground_state": {"method": "r²SCAN+U", "program": "dft", "energy_above_hull_meV_per_atom": 54, "magnetic_order": "antiferromagnetic"}, "notes_on_the_results": {"notes": ["The highest energy at which K 3p holds most of the states is −11.04 eV, and the next band begins 6.85 eV above that.", "The remaining notes are on the crystal's structure and ground state.", "The ground state's moments on plutonium are the spins alone, without the orbital moments that spin–orbit coupling brings. The real moments on plutonium, and their order, may be quite different, or they may vanish.", "The electrons with a U may settle in several states, and this is the lowest that a search found in this cell."]}, "run_times": {"this_property": ["r²SCAN+U single point with density of states (12 atoms, 5×5×5 k-mesh, 1,210-point k-mesh for the density of states, spin-polarised): 3.7 min on 16 vCPUs (Intel Xeon)."]}}